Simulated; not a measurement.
{"formula": "NiTi2O5", "space_group": "C2/c", "property": "band gap and magnetic moments under pressure", "method": {"name": "r²SCAN+U (U = 2.4 eV on Ni and 1.4 eV on Ti), from cells of slightly less and more volume with the shape and atoms relaxed, at 0 K", "program": "dft", "known_error": "In our tests of r²SCAN on nine mostly stiff crystals without moments, the gap's dE/d ln V was on average 1.0 eV from the measured one and its dE/dP 7 meV per GPa, though a soft crystal's error per GPa can be many times that, and those tests say nothing of a magnet's slopes."}, "notes": ["The remaining notes are on the crystal's structure and ground state.", "In our tests on oxides of divalent Mn or Ni, the gap in r²SCAN with a U was mostly too narrow, by up to 1.8 eV.", "r²SCAN+U can choose the wrong magnetic order, or give one to a crystal that really has none."], "caution": "Some of these results are doubtful; see the notes after them.", "values": {"gap_slope_with_pressure_meV_per_GPa": null, "gap_slope_with_log_volume_eV": null, "least_direct_gap_slope_with_log_volume_eV": 1.28, "log_moment_slope_with_log_volume": 0.05, "hydrostatic_bulk_modulus_GPa": 192}, "structure": {"cell": {"a": 10.058, "b": 5.075, "c": 7.018, "beta": 110.77}, "sites": [["Ni", "4a", 0, 0, 0], ["Ti", "8f", 0.1339, 0.4853, 0.2213], ["O", "4e", 0, 0.2134, 0.25], ["O", "8f", 0.0857, 0.3525, 0.945], ["O", "8f", 0.1933, 0.1705, 0.6623]], "relaxed_in": "r²SCAN+U (U = 2.4 eV on Ni and 1.4 eV on Ti)", "starting_structure": "a calculated one from the Open Quantum Materials Database"}, "ground_state": {"method": "r²SCAN+U", "program": "dft", "energy_above_hull_meV_per_atom": 18, "band_gap_eV": 2.77, "magnetic_order": "antiferromagnetic"}, "notes_on_the_results": {"notes": ["With 2% less and more volume (steps of 0.02 in ln V), and the shape and atoms relaxed, in the same magnetic order, the pressure changes by +4.02 and −3.67 GPa, which is a bulk modulus of 192 GPa. Each 1% of volume changes a by 0.27%, b by 0.38% and c by 0.36%, and the angles too.", "The r²SCAN+U gap changes by −31 meV when squeezed and by +19 meV when stretched. Those make no single slope. The squeezed side alone gives a dE/d ln V of 1.53 eV and the stretched side 0.96, and neither counts as a result.", "The least direct gap changes by −28 meV when squeezed and by +23 meV when stretched, so its dE/d ln V is 1.28 eV and its dE/dP is −6.6 meV per GPa.", "The integral of the spin density's size, which is 0.25 μB per atom, changes by −0.11% when squeezed and by +0.10% when stretched, so d ln m/d ln V is 0.05."]}, "run_times": {"this_property": ["r²SCAN+U relaxation in a fixed cell, 7 runs (32 atoms, 120 k-points, spin-polarised): from 36 s (2 steps) to 77 s (6 steps) on 16 vCPUs (AMD EPYC), summing to 7.0 min.", "r²SCAN+U single point with band energies, 3 runs (32 atoms, 120 k-points, bands at 58 k-points, spin-polarised): 36 to 46 s each on 16 vCPUs (AMD EPYC), summing to 2.0 min.", "Together these used 2.4 vCPU-hours."]}}